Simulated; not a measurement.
{"formula": "CuTaSe3", "space_group": "Pnma", "property": "band gap", "method": {"name": "HSE06, without phonons or spin–orbit coupling, but for the values that name the coupling", "program": "dft", "known_error": "In our tests on nine compounds of Cu with an early transition metal, HSE06 was usually too wide, by 0.3 eV on average, and in two such oxides of Ag it was within 0.25."}, "notes": ["HSE06's band edges were sought on its k-mesh, at points where the ground state's bands lie at or near their edges, and where its own levels pointed to a narrower gap. So a place that symmetry doesn't fix is usually taken from those bands, and is only rough.", "The change that spin–orbit coupling makes to the gap is from HSE06 made self-consistent with it.", "Coordinates of k are in the reciprocal axes of the conventional cell."], "values": {"band_gap_eV": 0.76, "gap_type": "indirect", "valence_top_at": "near k = (0, 0.06, 0)", "conduction_bottom_at": "zone-boundary point k = (0, 0, 0.5)", "least_direct_gap_eV": 0.8, "least_direct_gap_at": "Γ", "band_gap_with_spin_orbit_eV": 0.7, "gap_type_with_spin_orbit": "indirect, but nearly direct", "least_direct_gap_with_spin_orbit_eV": 0.72}, "structure": {"cell": {"a": 9.983, "b": 3.644, "c": 12.354}, "sites": [["Cu", "4c", 0.2254, 0.25, 0.2188], ["Ta", "4c", 0.3919, 0.25, 0.8674], ["Se", "4c", 0.282, 0.25, 0.4045], ["Se", "4c", 0.4181, 0.25, 0.0984], ["Se", "4c", 0.4197, 0.25, 0.673]], "relaxed_in": "r²SCAN", "starting_structure": "a calculated one from the Alexandria database"}, "ground_state": {"method": "r²SCAN", "program": "dft", "energy_above_hull_meV_per_atom": 0, "band_gap_eV": 0.37, "band_gap_with_spin_orbit_eV": 0.34, "magnetic_order": "none"}, "notes_on_the_results": {"notes": ["At their nearest, the two edges' k-points lie 0.28 Å⁻¹ apart."]}, "run_times": {"this_property": ["HSE06 single point with band energies (20 atoms, 48 k-points, bands at 3 k-points): 47 s on 32 vCPUs (AMD EPYC).", "HSE06 single point with band energies (20 atoms, 12 k-points, bands at 2 k-points): 26 s on 16 vCPUs (AMD EPYC).", "HSE06 single point (20 atoms, 48 k-points): 42 s on 32 vCPUs (AMD EPYC).", "HSE06+SOC single point with band energies (20 atoms, 12 k-points, bands at 2 k-points): 2.1 min on 32 vCPUs (AMD EPYC).", "Together these used 2.0 vCPU-hours."]}}